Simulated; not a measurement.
{"formula": "La2AuAs2O", "space_group": "C2/m", "property": "phonon spectrum", "method": {"name": "harmonic phonons by finite displacements in r²SCAN", "program": "Our DFT code for the forces and phonopy 4.13 for the interpolation, with our own scripts for the force constants and sums", "known_error": "In our tests of r²SCAN, 11 of 136 crystals with a measured structure had an imaginary mode, and in 7 crystals whose lowest mode was at 20i to 73i cm⁻¹, VASP's lay within 9 cm⁻¹ of it."}, "notes": ["The force constants are from frozen waves at 6 distinct wavevectors, on a superlattice that is at least 8 Å across. The softest waves were calculated again with more k-points.", "The zone's boundary is listed only where a wave doubles the cell.", "In a metal an imaginary mode can depend on the functional: in our test on a compound without moments, one of about 70i cm⁻¹ in r²SCAN was a real 75 in PBEsol.", "The k-points can move a metal's low modes far: in our tests a denser mesh raised one by half in one metal, and made a large imaginary one real in another.", "A negative frequency is an imaginary one.", "Wavevectors q are in the reciprocal axes of the conventional cell.", "The values leave out spin–orbit coupling."], "caution": "Some of these results are doubtful; see the notes after them.", "structure": {"cell": {"a": 15.634, "b": 4.393, "c": 10.361, "beta": 130.79}, "sites": [["La", "4i", 0.1356, 0, 0.318], ["La", "4i", 0.1772, 0, 0.7362], ["Au", "4i", 0.4135, 0, 0.1278], ["As", "4i", 0.1463, 0, 0.0279], ["As", "4i", 0.4456, 0, 0.5459], ["O", "4i", 0.2769, 0, 0.628]], "relaxed_in": "r²SCAN", "starting_structure": "a calculated one, made by putting other elements into a structure from the Materials Project or the Crystallography Open Database and relaxing it with the learned potential PET-OMat"}, "values": {"has_imaginary_modes": true, "most_imaginary_frequency_cm-1": -16, "most_imaginary_at": "q = (1, 0, 0)", "highest_frequency_cm-1": 391, "optical_frequencies_at_gamma_cm-1": [47, 47, 54, 61, 62, 66, 78, 87, 88, 97, 98, 104, 105, 119, 121, 128, 131, 141, 146, 160, 164, 171, 192, 196, 218, 224, 262, 264, 292, 302, 311, 342, 343], "frequencies_at_zone_boundary_cm-1": {"q = (1, 0, 0)": [-16, 42, 50, 52, 59, 65, 72, 78, 78, 80, 81, 92, 100, 101, 102, 107, 120, 121, 125, 132, 132, 142, 157, 170, 173, 194, 194, 218, 224, 264, 265, 298, 304, 308, 339, 374], "q = (0, 0, 1/2)": [22, 29, 43, 46, 55, 57, 68, 71, 75, 79, 82, 96, 101, 102, 103, 107, 115, 120, 127, 129, 131, 146, 160, 168, 181, 196, 201, 219, 224, 262, 264, 303, 303, 311, 343, 361], "q = (1, 0, 1/2)": [30, 31, 37, 38, 50, 51, 63, 73, 74, 78, 87, 95, 97, 101, 107, 115, 117, 119, 126, 134, 136, 144, 156, 165, 168, 191, 196, 217, 224, 263, 265, 298, 308, 319, 335, 383], "q = (1/2, 1/2, 1/2)": [53, 56, 59, 62, 66, 71, 72, 83, 83, 87, 94, 100, 100, 105, 107, 113, 116, 130, 138, 142, 144, 165, 170, 185, 187, 192, 193, 225, 225, 263, 274, 276, 286, 298, 380, 391], "q = (1/2, 1/2, 0)": [54, 54, 60, 62, 67, 71, 76, 82, 83, 84, 95, 97, 100, 100, 108, 115, 116, 127, 136, 142, 148, 169, 170, 185, 187, 192, 192, 225, 226, 263, 275, 276, 287, 300, 381, 389]}, "dispersion_cm-1": {"(ζ, 0, 0)": {"ζ = 0": [0, 0, 0, 47, 47, 54, 61, 62, 66, 78, 87, 88, 97, 98, 104, 105, 119, 121, 128, 131, 141, 146, 160, 164, 171, 192, 196, 218, 224, 262, 264, 292, 302, 311, 342, 343], "ζ = 1/2*": [-16, 32, 46, 52, 52, 59, 60, 67, 72, 78, 85, 90, 97, 100, 101, 110, 121, 124, 124, 132, 135, 147, 158, 166, 171, 193, 194, 218, 224, 263, 264, 289, 309, 310, 337, 364], "ζ = 2/3*": [-17, 39, 47, 52, 59, 61, 64, 71, 75, 78, 84, 92, 98, 101, 101, 109, 120, 122, 127, 132, 133, 145, 157, 167, 173, 193, 195, 218, 224, 264, 264, 291, 309, 309, 338, 369], "ζ = 1": [-16, 42, 50, 52, 59, 65, 72, 78, 78, 80, 81, 92, 100, 101, 102, 107, 120, 121, 125, 132, 132, 142, 157, 170, 173, 194, 194, 218, 224, 264, 265, 298, 304, 308, 339, 374]}, "(0, ζ, 0)": {"ζ = 0": [0, 0, 0, 47, 47, 54, 61, 62, 66, 78, 87, 88, 97, 98, 104, 105, 119, 121, 128, 131, 141, 146, 160, 164, 171, 192, 196, 218, 224, 262, 264, 292, 302, 311, 342, 343], "ζ = 1/2*": [52, 56, 58, 63, 66, 73, 73, 78, 86, 91, 94, 95, 98, 103, 105, 114, 116, 129, 138, 143, 145, 169, 170, 184, 187, 191, 194, 225, 226, 263, 274, 276, 287, 300, 382, 389], "ζ = 1": [-16, 42, 50, 52, 59, 65, 72, 78, 78, 80, 81, 92, 100, 101, 102, 107, 120, 121, 125, 132, 132, 142, 157, 170, 173, 194, 194, 218, 224, 264, 265, 298, 304, 308, 339, 374]}, "(0, 0, ζ)": {"ζ = 0": [0, 0, 0, 47, 47, 54, 61, 62, 66, 78, 87, 88, 97, 98, 104, 105, 119, 121, 128, 131, 141, 146, 160, 164, 171, 192, 196, 218, 224, 262, 264, 292, 302, 311, 342, 343], "ζ = 1/4*": [13, 18, 45, 49, 51, 53, 55, 67, 72, 75, 84, 96, 96, 100, 103, 108, 115, 123, 129, 130, 135, 147, 161, 167, 174, 194, 198, 218, 224, 262, 264, 296, 305, 311, 341, 353], "ζ = 1/2": [22, 29, 43, 46, 55, 57, 68, 71, 75, 79, 82, 96, 101, 102, 103, 107, 115, 120, 127, 129, 131, 146, 160, 168, 181, 196, 201, 219, 224, 262, 264, 303, 303, 311, 343, 361]}}, "density_of_states": {"bin_width_cm-1": 20, "percent_of_modes": [0, 2, 11, 12, 10, 13, 9, 5, 6, 8, 1, 5, 0, 6, 3, 3, 2, 2, 2, 1], "percent_imaginary": 0.1}, "mean_frequency_cm-1": null, "zero_point_energy_meV_per_atom": null, "vibrational_entropy_J_per_K_mol_atoms": null, "isochoric_heat_capacity_J_per_K_mol_atoms": null}, "ground_state": {"method": "r²SCAN", "program": "our DFT code", "energy_above_hull_meV_per_atom": 0, "magnetic_order": "none"}, "notes_on_the_results": {"notes": ["With so small a gap the electrons are smeared by 0.15 eV, as a metal's are, which can put some of them across it.", "The band gap in r²SCAN is too small for Born charges, so the LO–TO splitting is left out near Γ, and the top of each band of modes may be too low. So may the highest frequency, and any gap between the bands may be too wide or not be real.", "There are imaginary modes at 1 of the 6 wavevectors that were calculated. The lowest calculated mode is 16i cm⁻¹ at the zone-boundary point q = (1, 0, 0). It has 34% of its kinetic energy on La, 33% on Au and 32% on As, and moves the atoms mostly along b. As moves furthest. So the crystal, as calculated, would probably distort at 0 K, unless zero-point motion prevents it. Heat can make such a structure stable, which harmonic phonons can't show.", "The sums over the modes don't count as values, since they need every mode to be real. With every imaginary mode taken as a real one of the same size, the sums over the zone give a mean frequency of 154 cm⁻¹, a zero-point energy of 28.6 meV per atom, and at 298 K an entropy of 37.7 and a heat capacity of 23.5 J/(K·mol of atoms). The lowest gap in the spectrum runs from 201 to 217 cm⁻¹.", "It's calculated as a metal, without LO–TO splitting, so if the real crystal has a gap, the top of each band of modes may be too low.", "The dispersion's lines are in the reciprocal axes of the conventional cell, and run from Γ up to the wave that doubles the primitive cell. A point with * is interpolated, which is least sure for the lowest branches, and can make a real mode imaginary. On a superlattice under 10 Å across, a low mode with * can be off by half or more, as one was in our test of HfVGe. A mode with * that lies below the lowest calculated one may be the interpolation's own error. Without the LO–TO splitting, its longitudinal modes may be too low at ζ = 0, and any interpolated point is less sure.", "The remaining notes are on the crystal's structure and ground state.", "In r²SCAN, a gap as narrow as this crystal's is often half the real one, or less."]}, "run_times": {"this_property": ["Our DFT code, r²SCAN single point, 122 runs: from 23 s (12 atoms, 256 k-points) to 3.9 min (24 atoms, 252 k-points) on 16 vCPUs, summing to 2.6 h.", "phonopy, phonon spectrum and thermal properties from given force constants (12 atoms): 2 s on 4 vCPUs (AMD EPYC).", "phonopy, phonon density of states from given force constants (12 atoms): 2 s on 4 vCPUs (AMD EPYC).", "phonopy, phonon dispersion from given force constants (12 atoms): 2 s on 4 vCPUs (AMD EPYC).", "Together these used 41 vCPU-hours."]}}